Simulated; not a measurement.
{"molecule": "C2F5Cl", "what": "The cross section and rate for the ionisation of chloropentafluoroethane by electrons, with its polarisability, in the gas", "formula": "C2ClF5", "smiles": "FC(F)(F)C(F)(F)Cl", "about": "Each species is calculated as one molecule in vacuum, in its lowest form found. Molecules are chosen to fill series, and some have never been made.", "series": ["The ions of the pentafluoroethyl compounds C2F5X, in the gas"], "method": {"structure": "The lowest form found of the neutral, a singlet, from starts that the learned potential OrbMol-v2 proposed. It was relaxed in ωB97X-D3(BJ), in PySCF.", "cross_section": "The binary-encounter-Bethe (BEB) model of Kim and Rudd (Phys. Rev. A 50, 3954), a formula with no fitted constant, on the binding and kinetic energies of Hartree–Fock orbitals from PySCF 2.15.1. Those are in def2-TZVP. The level with the largest share (92%) of the orbital that ωB97X-D3(BJ)'s ion lacks is moved to ωB97M-V's vertical ionisation energy, as is any that lies above that, and the others keep Hartree–Fock's energies, which are often too deep. The rates depend strongly on those levels, so they're rougher than the peak. It's the total over all the ions that a collision gives, but leaves out excitation followed by autoionisation. Orbitals of like energies are listed together. Atoms beyond Ne have that basis uncontracted, and SBKJC core potentials, after Huo and Kim (Chem. Phys. Lett. 319, 576). Ionisation from those cores is left out.", "on_G₀W₀'s_levels": "The same sum, on ωB97X-D3(BJ)'s orbitals in that basis, with their binding energies from PySCF's G₀W₀ (density-fitted, by analytic continuation), and with no level moved. Each estimates a band of the photoelectron spectrum, without spin–orbit coupling, though beyond about 20 eV a real band often breaks up into satellites. Levels that DFT puts deeper than 40 eV only keep DFT's energies, and are marked so. A level's make-up is Löwdin's, in the free atoms' orbitals.", "dipole_and_polarisability": "ωB97M-V without its VV10 term, in PySCF, with all electrons in x2c-TZVPPall and diffuse functions. The polarisability is the electronic part alone, from the dipole in small static fields."}, "checks_against_measurements": ["On 13 measured peak cross sections of main-group molecules (etchants, CO2 and halides of Si, Ga, Ge and Sn), BEB on Hartree–Fock's levels is off by a mean of 1.54 Å² (20.6%), and it misses the limits that were set beforehand (20% in values, 50% in their differences, and 85% of those with the right sign). Its mean signed error is -9.8%, and its largest is 3.71 Å². Its differences between related molecules are 38% off, and 10 of the 11 that are clearly not zero have the right sign. On those 13, BEB on G₀W₀'s levels is off by 22.7%, and misses the limits too. On 7 more (alcohols, oxides of nitrogen and C2H2), which are too few to judge, the two are off by 12.5% and 20.6%, or 16.1% and 19.5% with a rough value for SiMe4.", "The rates, and the cross sections away from the peak, aren't checked.", "On 240 measured photoelectron bands up to 20 eV, of 50 small closed-shell molecules with no metal (matched in order), G₀W₀ is off by a mean of 0.24 eV (1.6%) and at most 1.0 eV, which passes the limit of 3% that was set beforehand. On 58 measured first bands of closed shells, many with heavy atoms, G₀W₀ is off by a mean of 0.15 eV (1.3%) and at most 0.5 eV, which passes the limit of 3% that was set beforehand. Radicals' aren't checked.", "On 16 measured polarisabilities (of hydrides, halides, three metallocenes and OsO4), ωB97M-V is off by a mean of 0.31 Å³ (3.6%), which passes the limit of 6% that was set beforehand, as do its trends. Its mean signed error is -2.2%, and its largest is 0.93 Å³. Its differences between related molecules are 11% off, and 23 of the 23 that are clearly not zero have the right sign."], "vertical_ionisation_energy_eV": {"ωB97M-V": 12.85, "PBE0-D3(BJ)": 12.65, "r²SCAN-D4": 12.37, "B2GP-PLYP-D3(BJ)": 12.92, "CCSD(T)": 12.99}, "Hartree–Fock_orbitals_[binding_eV,kinetic_eV,electrons]": [[13.8, 28.7, 4, "moved to the ionisation energy"], [15.6, 62.8, 2], [17.8, 68.6, 2], [18.6, 94.4, 4], [19.0, 90.7, 4], [19.9, 86.5, 4], [20.3, 84.9, 4], [21.8, 65.9, 2], [22.4, 77.8, 2], [23.5, 74.6, 4], [24.0, 66.7, 2], [25.9, 76.6, 2], [28.9, 59.8, 2], [32.7, 28.4, 2], [45.4, 105.0, 6], [47.1, 95.4, 2], [48.2, 89.9, 2], [314.0, 436.4, 4], [717.6, 1013.4, 10]], "BEB_cross_section_Å²": {"15 eV": 0.333, "20 eV": 1.29, "30 eV": 4.13, "50 eV": 7.63, "70 eV": 9.14, "100 eV": 9.83, "200 eV": 8.98, "500 eV": 5.92, "1000 eV": 3.77}, "its_peak": {"eV": 111, "Å²": 9.86}, "BEB_rate_coefficient_for_Maxwellian_electrons_m³_per_s": {"kT = 2 eV": {"value": 4.3e-17, "with_the_methods'_highest_and_lowest_ionisation_energies": [4e-17, 5.7e-17]}, "kT = 3 eV": {"value": 5.5e-16, "with_the_methods'_highest_and_lowest_ionisation_energies": [5.2e-16, 6.6e-16]}, "kT = 5 eV": {"value": 5.3e-15, "with_the_methods'_highest_and_lowest_ionisation_energies": [5.2e-15, 5.9e-15]}, "kT = 10 eV": {"value": 4e-14, "with_the_methods'_highest_and_lowest_ionisation_energies": [4e-14, 4.3e-14]}}, "on_G₀W₀'s_levels": {"G₀W₀_levels_[binding_eV,kinetic_eV,electrons,make-up]": [[13.1, 32.3, 4, "89% Cl 3p"], [14.2, 72.5, 2, "59% F 2p, 21% Cl 3p"], [16.1, 73.7, 2, "70% F 2p, 21% Cl 3p"], [16.1, 96.2, 4, "100% F 2p"], [16.7, 89.7, 4, "96% F 2p"], [17.2, 87.4, 2, "98% F 2p"], [17.8, 84.9, 6, "97% F 2p"], [19.4, 57.9, 2, "54% F 2p"], [20.4, 80.1, 2, "77% F 2p"], [21.3, 75.6, 4, "70% F 2p"], [21.6, 65.6, 2, "59% F 2p, 31% C 2p"], [23.3, 80.6, 2, "61% F 2p"], [25.6, 62.0, 2, "26% F 2p, 24% C 2p"], [27.7, 27.9, 2, "57% Cl 3s"], [39.2, 105.4, 6, "81% F 2s"], [40.6, 87.9, 2, "67% F 2s, 24% C 2s", "DFT's"], [41.0, 94.2, 2, "71% F 2s"], [287.2, 435.9, 4, "100% C 1s", "DFT's"], [675.6, 1012.8, 10, "100% F 1s", "DFT's"]], "BEB_cross_section_Å²": {"15 eV": 0.291, "20 eV": 1.7, "30 eV": 5.16, "50 eV": 9.12, "70 eV": 10.7, "100 eV": 11.4, "200 eV": 10.3, "500 eV": 6.73, "1000 eV": 4.26}, "its_peak": {"eV": 107, "Å²": 11.4}, "BEB_rate_coefficient_for_Maxwellian_electrons_m³_per_s": {"kT = 2 eV": 4.5e-17, "kT = 3 eV": 6.3e-16, "kT = 5 eV": 6.5e-15, "kT = 10 eV": 4.9e-14}, "agreement": "Its first level, at 13.06 eV, is 2% above ωB97M-V's vertical ionisation energy without its spin–orbit shift. Its peak is 16% above that on Hartree–Fock's levels, and its rate at kT = 3 eV is 15% above theirs."}, "in_ωB97M-V": {"dipole_moment_D": 0.59, "mean_polarisability_Å³": 6.7}, "atoms_in_ωB97X-D3(BJ)_Å": "F 0.000 0.000 0.000; C -0.453 -0.541 -1.131; F -0.066 -1.813 -1.184; F 0.068 0.119 -2.163; C -2.005 -0.447 -1.156; F -2.486 -1.086 -0.083; F -2.354 0.842 -1.073; Cl -2.658 -1.153 -2.619", "run_times": ["ωB97X-D3(BJ) relaxations of a neutral species, with its vibrations, and its single points in four functionals and with spin–orbit coupling, and its ions at that structure, its Hartree–Fock orbitals and its dipole in small fields, in PySCF (8 atoms): 385 s on 8 vCPUs (Intel Xeon).", "ωB97X-D3(BJ) single points of a neutral and its cation, with the neutral's Hartree–Fock orbitals and G0W0 levels, in PySCF (8 atoms): 98 s on 4 vCPUs (AMD EPYC)."]}